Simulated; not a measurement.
{"property": "core-level binding energies and their shifts (XPS)", "surface": "bare GaN(10-10)", "species": "MeOH (methanol), adsorbed whole. Its O is bonded to 1 Ga of the surface.", "structure_from": "r²SCAN+rVV10 in our DFT code relaxed it, after a search with a learned potential. It's the lowest structure found in which the adsorbate stays whole, but the search also met a lower product of a reaction. In that functional it lies at -1.24 eV from the clean slab and the free adsorbate.", "series": ["Core levels after adsorption of water and the alcohols, ROH, on bare GaN(10-10), changing the group R", "Core levels after adsorption of MeOH on the bare nonpolar faces of hexagonal semiconductors, changing the compound", "Core levels after adsorption of MeOH on GaN(10-10), changing how the surface is ended"], "slab": "The slab was cut from the bulk crystal, with 4 bilayers and a bare, relaxed back. The lowest 2 are held. Here its cell has 48 Ga, 48 N, C, O and 4 H in all, on 0.99 nm², which makes 1.01 of the added species per nm².", "definition": "A binding energy is the energy that takes one electron out of that atom's core shell, with the other electrons relaxed and the nuclei held, as in the main line of an X-ray photoelectron spectrum (XPS). It counts from the clean face's vacuum level, with the substrate's own lines held where they are on the clean face, as spectra are aligned in practice. A measured spectrum counts from the sample's Fermi level, and so lies several eV lower, so it's the distances between the lines here, the substrate's included, that compare with one. A shift is this line less the other, so that a positive one is a higher binding energy. Its initial-state part is the change in the depth of the shell's Kohn–Sham level without a hole, and its final-state part is the rest, which is negative where the hole is better screened. Satellites, multiplets and vibrations are left out.", "method": "Plane-wave PAW DFT in VASP 6.6.1, in r²SCAN, HSE06 and PBEsol, all on that one structure, with a cutoff of 450 eV, real-space projectors, Gaussian smearing of 0.05 eV, the Γ point, and the Coulomb kernel cut off across the vacuum. The PAW files are Ga_d, N_GW, C, O and H. Each energy is the difference of two self-consistent total energies, with and without the hole (ΔSCF). The hole is spherical and has no spin, and the rest of the core is frozen. The runs have no spin. The electron leaves the slab. Our own classical correction turns the thin slab, with a hole in every cell, into a thick solid with one hole. It treats the hole as a charge in a layered dielectric (after Komsa and Pasquarello, Phys. Rev. Lett. 110, 095505, 2013), whose permittivity is the slab's own answer to a field in r²SCAN. With a hole the bands' fillings are held, with few or no empty bands, so VASP's warnings of too few bands and of their order are expected. The energy is minimised until a step gains under 3 meV, or for at most 16 steps (twice, if those still gain over 30), in PBEsol from the ground state's orbitals, and then in each other functional from the last one's. That aims at the state which grows out of the ground state, though where the hole pulls an empty level down, electrons can drift into it. Charges are Bader's, from critic2, and count the hole's own. They're only a rough guide to a shift, since a hole makes its atom's basin swell, and the border between two atoms of one element moves easily. So a species' gain of Bader electrons overstates what the hole draws from the slab, most of all where its atom is bonded to the surface. A bond here is a distance within about 0.4 Å of the sum of two covalent radii.", "scale": "The calculation gives only differences, so each functional is made to match one measured line of each element, which no shift depends on: O 1s at 539.9 eV in H2O gas (as given by Ozaki et al., 2016); C 1s at 290.84 eV in CH4 gas (as given by Wang and Chong, 2025); Ga 2p3/2 at 1116.4 eV from the Fermi level in gallium (as given by the X-Ray Data Booklet), with HSE06 made to match r²SCAN on GaMe3 gas instead; N 1s at 405.52 eV in NH3 gas (as given by Jana and Herbert, 2023). ", "known_errors": "Our lab check was on OH, water and small molecules on oxides, half of them on TiO₂. r²SCAN missed 14 measured shifts between two lines of one element in one sample by 0.30 eV on average, or 11% of their mean size (HSE06 by 0.31 eV and PBEsol by 0.29 eV), and by 1.1 at most, and had the right sign in 14 of the 14 of 0.2 eV or more. It missed 4 distances between lines of unlike elements by 0.34 eV on average, or 0.16% (HSE06 by 0.26 eV and PBEsol by 0.53 eV), and by 0.5 at most. That met our own marks. It had no case like this one, with such a species on this sort of substrate, so these values' errors may be larger. The scale of Ga is set in a metallic crystal, and carries over to other materials less well. On such scales r²SCAN's binding energies of gases were off from measurements by -0.1 to +0.1 eV for Sn, -1.2 to -0.3 eV for Ti, -1.1 to -0.3 eV for Cr, +0.3 to +0.4 eV for Fe and +0.2 to +0.9 eV for Co (at most 0.3%), and no other element was tested. A distance between such a line and another element's has that error too, and shifts between like compounds should be surer. On the molecules by which we chose the PAW files, r²SCAN's shifts differed on average from those of all-electron PySCF, whose whole core relaxes, by 0.03 eV for O (2%; 8 molecules; 0.05 eV in the final-state part alone), 0.05 eV for C (1%; 10 molecules; 0.03 eV in the final-state part alone), 0.04 eV for Ga (2%; 4 molecules; 0.29 eV in the final-state part alone) and 0.04 eV for N (1%; 8 molecules; 0.02 eV in the final-state part alone). In tests on a few insulators and semiconductors, a line moved by 0.03 eV on average and 0.16 at most with the holes twice as far apart, at the same coverage (21 holes, in PBEsol); by 0.03 eV on average and 0.10 at most with a thicker slab (9 holes, in PBEsol); by 0.01 eV on average and 0.08 at most with a finer k-mesh (15 holes, in PBEsol); by 0.03 eV on average and 0.13 at most with a cutoff of 600 eV and exact projectors (9 holes, in r²SCAN). Between our thin slabs of one compound, the distance of the substrate's own lines from each other varies by up to about 0.4 eV (0.7 in SrTiO₃). No shift of a surface species from a free molecule was checked against measurements, and such a one also has the error of the face's vacuum level. The lines are for this coverage, and include the field of the species in the other cells. In three PBEsol tests outside metals, a quarter of the coverage moved a line by 0.14 to 0.37 eV, or 14 to 27% of the species' change to the vacuum level. A line also depends on its structure: bonds 0.02 Å shorter moved one molecule's Hf 4f by 0.22 eV.", "substrate": {"about": "Its own lines are of a hole on one atom near the clean slab's middle, which is only 5 Å under its outermost atoms, moved by their initial-state shifts to the mean of that element's atoms there.", "binding_energy_eV": {"Ga 2p3/2": {"r²SCAN": 1121.56, "HSE06": 1121.52, "PBEsol": 1121.49}, "N 1s": {"r²SCAN": 401.79, "HSE06": 401.79, "PBEsol": 402.08}}, "electronic_permittivity_in_the_slab's_middle_in_r²SCAN": 6.0, "change_of_the_vacuum_level_from_the_clean_face's_in_r²SCAN_eV": -0.9}, "lines": [{"line": "O 1s", "atom": "O1", "which_is": "O in MeOH, bonded to H and C, and to Ga of the surface", "atoms_like_it_with_itself": 1, "bond_lengths_ang": {"H": [0.97], "C": [1.45], "surface Ga": [2.04]}, "height_over_the_clean_face's_outermost_heavy_atom_ang": 1.9, "binding_energy_eV": {"r²SCAN": 539.48, "HSE06": 539.48, "PBEsol": 539.45}, "shifts": [{"from": "free MeOH's O bonded to H and C", "eV": {"r²SCAN": 0.38, "HSE06": 0.38, "PBEsol": 0.27}, "initial-state_part_in_r²SCAN_eV": 2.67, "final-state_part_in_r²SCAN_eV": -2.29}], "in_r²SCAN": {"bader_charge_without_and_with_the_hole_e": [-1.21, -0.8], "species'_gain_of_bader_electrons_with_the_hole": 0.22, "correction_for_the_hole's_images_already_included_eV": 3.45}}, {"line": "C 1s", "atom": "C2", "which_is": "C in MeOH, bonded to 3 H and O", "atoms_like_it_with_itself": 1, "bond_lengths_ang": {"H": [1.09, 1.09, 1.09], "O": [1.45]}, "height_over_the_clean_face's_outermost_heavy_atom_ang": 2.5, "binding_energy_eV": {"r²SCAN": 292.16, "HSE06": 292.22, "PBEsol": 292.0}, "shifts": [{"from": "free MeOH's C bonded to 3 H and O", "eV": {"r²SCAN": -0.35, "HSE06": -0.3, "PBEsol": -0.48}, "initial-state_part_in_r²SCAN_eV": 1.43, "final-state_part_in_r²SCAN_eV": -1.78}], "in_r²SCAN": {"bader_charge_without_and_with_the_hole_e": [0.38, -0.64], "species'_gain_of_bader_electrons_with_the_hole": 0.2, "correction_for_the_hole's_images_already_included_eV": 3.6}}, {"line": "Ga 2p3/2", "atom": "Ga3", "which_is": "surface Ga bonded to 3 N, and to O of the species", "atoms_like_it_with_itself": 1, "bond_lengths_ang": {"N": [1.85, 1.91, 1.92], "species O": [2.04]}, "height_over_the_clean_face's_outermost_heavy_atom_ang": -0.1, "binding_energy_eV": {"r²SCAN": 1122.07, "HSE06": 1122.07, "PBEsol": 1121.97}, "shifts": [{"from": "the substrate's own line", "eV": {"r²SCAN": 0.51, "HSE06": 0.55, "PBEsol": 0.48}, "initial-state_part_in_r²SCAN_eV": 0.29, "final-state_part_in_r²SCAN_eV": 0.22}], "in_r²SCAN": {"bader_charge_without_and_with_the_hole_e": [1.63, 1.96], "correction_for_the_hole's_images_already_included_eV": 3.07}}], "agreement_of_the_functionals": {"shifts_whose_sign_they_agree_on": 3, "shifts_whose_sign_they_disagree_on": 0, "their_mean_span": "0.12 eV, or 29% of the shifts' mean size"}, "clean_face's_top_atoms'_binding_energies_in_r²SCAN_eV": ["Ga bonded to 3 N, 0.3 Å deep: 1122.21", "Ga bonded to 4 N, 0.8 Å deep: 1121.22"], "structure": {"about": "In Å, with z along the outward normal. The atoms with lines are numbered, and the rest of the species and the slab's nearest atoms follow.", "cell_ang": [[10.845, 0.0, 0.0], [-4.937, 9.095, 0.0], [0.0, 0.0, 23.0]], "atoms": ["O1 0.00 0.00 0.00", "C2 -0.33 -1.24 0.67", "Ga3 -0.17 0.32 -2.01", "H -0.09 -1.14 1.73", "H -1.38 -1.48 0.54", "H 0.29 -2.00 0.20", "H -0.57 0.73 0.29", "N -1.05 1.94 -1.84", "N 1.59 0.39 -2.76", "N -1.19 -1.12 -2.76", "N 1.42 -2.62 -1.86", "Ga -2.72 1.72 -2.66", "Ga 0.04 3.22 -2.66", "Ga -0.28 -2.83 -2.68", "Ga -1.51 -0.52 -4.63", "Ga 1.27 0.98 -4.63", "Ga -2.98 -1.16 -2.14", "Ga 2.59 1.87 -2.13", "Ga 2.52 -1.30 -2.66", "N -1.37 -4.13 -1.85", "N 0.35 2.69 -4.59", "N -2.44 1.18 -4.59", "N 0.19 -0.35 -5.52"]}, "run_times": ["the ground state of a slab in VASP, in PBEsol and then r²SCAN and then HSE06, with its answer to a field (102 atoms): 1,462 s on 16 vCPUs (AMD EPYC).", "a core hole of a slab in VASP, in PBEsol and then r²SCAN and then HSE06, 3 runs (102 atoms): 1,110 to 1,516 s each on 16 vCPUs (AMD EPYC, Intel Xeon)."]}